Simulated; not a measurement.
{"formula": "BaSr3Ti4O12", "space_group": "P4/mmm", "property": "Seebeck coefficient against doping and temperature", "of": {"carriers": "electrons"}, "method": {"name": "Boltzmann equation at a constant relaxation time, on HSE06's bands with spin–orbit coupling, as our own script fitted them to its levels and r²SCAN's", "program": "The DFT code and BoltzTraP2 26.3.1", "known_error": "In our only tests with gaps over 1 eV in r²SCAN, on three oxides and TiCoSb, whose gaps reach 2.2 eV, it fell short of all 14 measured coefficients, typically by a third. Our checks add no k-points between the lines that a note describes, so a value can occasionally be off by several times what they show, above all where many bands cross near an edge, as in a supercell."}, "notes": ["Each mass is that of one parabolic band with as many electrons and the same conductivity or Seebeck coefficient.", "The values without an axis are for grains of all orientations side by side.", "While one sign of carrier conducts, the coefficient depends on how the relaxation time changes with energy, and not on its length. The second set of values has scattering in proportion to the density of states, which in doped crystals missed measurements by more, nearly always falling short, and sometimes had the wrong sign.", "Doping only moves the Fermi level in the static crystal's bands, which is crude at 10²¹ per cm³. Phonon drag and polarons are left out, and whether the crystal can be so doped or so heated isn't calculated.", "The remaining notes are on the crystal's structure and ground state.", "The gap in r²SCAN is typically 20 to 30% too narrow, by our tests."], "caution": "Some of these results are doubtful; see the notes after them.", "values": {"net_doping_per_cm3": [1e+18, 1e+19, 1e+20, 1e+21], "seebeck_coefficient_microvolt_per_K": {"300 K": [-590, -393, -206, -74], "600 K": [-692, -494, -300, -128], "900 K": [-746, -547, -351, -165]}, "seebeck_coefficient_with_scattering_by_density_of_states_microvolt_per_K": {"300 K": [-524, -328, -149, -41], "600 K": [-628, -430, -239, -90], "900 K": [-690, -492, -297, -128]}, "seebeck_coefficient_by_axis_microvolt_per_K": {"a": {"300 K": [-587, -390, -205, -74], "600 K": [-691, -493, -299, -128], "900 K": [-746, -548, -351, -166]}, "c": {"300 K": [-596, -399, -210, -76], "600 K": [-695, -497, -302, -127], "900 K": [-745, -546, -349, -161]}}, "conductivity_over_relaxation_time_1e18_per_ohm_m_s": {"300 K": [0.04, 0.4, 4.0, 38], "600 K": [0.039, 0.39, 3.9, 37], "900 K": [0.037, 0.37, 3.7, 36]}, "conductivity_over_relaxation_time_by_axis_1e18_per_ohm_m_s": {"a": {"300 K": [0.042, 0.42, 4.2, 39], "600 K": [0.04, 0.4, 4.0, 38], "900 K": [0.039, 0.39, 3.8, 37]}, "c": {"300 K": [0.036, 0.36, 3.6, 36], "600 K": [0.036, 0.36, 3.6, 35], "900 K": [0.035, 0.35, 3.5, 33]}}, "fermi_level_above_the_conduction_band_bottom_eV": {"300 K": [-0.1, -0.04, 0.03, 0.16], "600 K": [-0.27, -0.15, -0.03, 0.15], "900 K": [-0.47, -0.29, -0.1, 0.12]}, "conductivity_mass_in_electron_masses": {"300 K": [0.71, 0.71, 0.71, 0.74], "600 K": [0.73, 0.73, 0.73, 0.76], "900 K": [0.75, 0.76, 0.76, 0.79]}, "seebeck_mass_in_electron_masses": {"300 K": [2.1, 2.1, 2.2, 2.6], "600 K": [2.3, 2.3, 2.4, 2.5], "900 K": [2.4, 2.4, 2.4, 2.3]}, "highest_power_factor_over_relaxation_time_1e10_W_per_m_K2_s": {"300 K": 22, "600 K": 61, "900 K": 97}, "doping_at_that_power_factor_per_cm3": {"300 K": 6e+20, "600 K": 9e+20, "900 K": 1e+21}, "seebeck_coefficient_at_that_power_factor_microvolt_per_K": {"300 K": -94, "600 K": -138, "900 K": -165}, "with_a_coefficient_of_at_least_100_microvolt_per_K": {"highest_power_factor_over_relaxation_time_1e10_W_per_m_K2_s": {"300 K": 22}, "doping_at_that_power_factor_per_cm3": {"300 K": 5e+20}, "seebeck_coefficient_at_that_power_factor_microvolt_per_K": {"300 K": -101}}, "gap_of_these_bands_eV": 3.27}, "structure": {"cell": {"a": 3.929, "c": 15.716}, "sites": [["Ba", "1a", 0, 0, 0], ["Sr", "1b", 0, 0, 0.5], ["Sr", "2g", 0, 0, 0.2524], ["Ti", "2h", 0.5, 0.5, 0.1288], ["Ti", "2h", 0.5, 0.5, 0.3762], ["O", "1c", 0.5, 0.5, 0], ["O", "1d", 0.5, 0.5, 0.5], ["O", "2h", 0.5, 0.5, 0.2522], ["O", "4i", 0, 0.5, 0.1305], ["O", "4i", 0, 0.5, 0.3762]], "relaxed_in": "r²SCAN", "starting_structure": "a calculated one from the Materials Project"}, "ground_state": {"method": "r²SCAN", "program": "dft", "energy_above_hull_meV_per_atom": 4, "magnetic_order": "none"}, "notes_on_the_results": {"notes": ["The bands are r²SCAN's, corrected by a fit to HSE06's own levels at 36 k-points. Near the edges the fit misses a point that is left out of it by about 1 meV, on average.", "The bands have a gap of 3.27 eV, against a gap of 2.21 eV in r²SCAN with spin–orbit coupling.", "The sums count the calculated bands' states within 1.2 eV of the band edges, with BoltzTraP2's limit on the Fermi function's argument (fd._FD_XMAX) set to 60. For the second set, our script finds the mean squared velocity at each energy in bins of 0.005 meV, on up to eight randomly shifted k-meshes.", "BoltzTraP2 interpolated the bands from 882 k-points that symmetry leaves distinct, and misses further points near the edges by about 1 meV. The crystal's lattice planes lie up to 15.7 Å apart, so each k-point near a band edge was put on a line of 16 across the zone, at right angles to those planes. As a check, the sums were repeated with lines of half as many, and with a Fourier series that is smoother from one line to the next, each time with other random shifts. That changes the given tables of Seebeck coefficients and conductivities by 4% or less, with a coefficient's size taken as at least 86 μV/K and at most 500.", "The highest power factor is sought among the dopings of 10¹⁷ to 10²¹ per cm³ that give the coefficient the carriers' own sign, and leave the Fermi level within 0.5 eV of the gap. At 900 K it is still rising at one of those limits. At 300 K its coefficient is under 100 μV/K in size, so the carriers' own conduction of heat would leave a poor thermoelectric."]}, "run_times": {"this_property": ["r²SCAN+SOC single point with band energies, 15 runs (20 atoms, 32 k-points): from 12 s (bands at 6 k-points) to 6.2 min (bands at 81 k-points) on 16 vCPUs, summing to 27 min.", "Gaussian-process model of a hybrid's correction to the bands, 3 runs: 2 to 3 s each on 4 vCPUs (AMD EPYC), summing to 7 s.", "HSE06+SOC single point with band energies, 3 runs (20 atoms, 18 k-points, light settings): from 91 s (bands at 12 k-points) to 2.4 min (bands at 9 k-points) on 16 vCPUs (AMD EPYC), summing to 5.8 min.", "BoltzTraP2, band interpolation and Boltzmann transport, 3 runs (20 atoms, 22 bands): from 29 s (467 irreducible k-points) to 46 s (882 irreducible k-points) on 4 vCPUs (AMD EPYC), summing to 2.0 min.", "Together these used 8.8 vCPU-hours."]}}